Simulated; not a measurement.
{"material": "amorphous Nb₁₂Ba₉Te₇₉ oxide", "family": "optical oxide films and glasses", "design": {"base": "Te", "second": "Ba", "second_percent": 9, "third": "Nb", "third_percent": 12, "fourth": null, "fourth_percent": 0}, "nominal_atomic_percent": {"Ba": 3.03, "Nb": 4.04, "O": 66.33, "Te": 26.6}, "method": "One cell of this glass, which learned potentials quenched from the melt and DFT then relaxed. One cell's values scatter about the glass's. Springs kept the hot anions from pairing. So fast a quench leaves more disorder than a real glass has, and the composition may really crystallise or unmix. VASP then calculated the cells in r²SCAN+rVV10 at one k-point, without spin. A cell counts as relaxed if no force is over 0.15 eV/Å. A learned potential proposes how the ions follow a strain or a field, and directions in which it slides are pinned. That can leave one cell's modulus a fifth too high. The moduli are Voigt's averages, an upper bound. Neighbours are counted within 1.32 times the cation's usual distance to its three nearest anions, and their means are over the cations. The mean bond length averages each kind of bond's median. The formation energy is from the elements' crystals and molecules, whose runs had their own cutoff and k-meshes, with no correction. The electrons' responses are plain r²SCAN's. The spectrum is of independent electrons on a finer mesh, with the empty bands raised by HSE06's shift. Tauc's line is fitted where α is 30,000 to 200,000 per cm, and no gap is given where it ends well below the cells' lowest transitions. The index is at 633 nm, from ε∞ in a finite field, with that spectrum's dispersion.", "check_against_measurements": {"summary": "Against measurements on dense films and bulk glasses of oxides and oxynitrides, this method's mean error, and its root-mean-square error in a change, were: density 1% low and 5% (45 cases); Young's modulus 18% low and 21% (29 cases); index 1% high and 3% (34 cases); dielectric constant κ 3% low and 37% (76 cases); Tauc gap 13% low and 23% (31 cases, and 1 with no value). Over amorphous materials of all sorts, they were 1% high and 2% for 50 bond lengths, and 1% high and 13% for 53 coordination numbers. No formation energy or thermal conductivity was compared.", "properties": {"density": {"bar": "met", "least_change_taken_as_resolved": "12%"}, "Young's modulus": {"bar": "missed, with an error in a change of 21% (23% among films), against a bar of 11% and 64% for predicting no change", "least_change_taken_as_resolved": "26%"}, "refractive index": {"bar": "missed, with an error in a change of 4.1% among films, against a bar of 3.5% and 19% for predicting no change", "least_change_taken_as_resolved": "7%"}, "dielectric constant κ": {"bar": "missed, with an error in a change of 37% (45% among films), against a bar of 15% and 90% for predicting no change", "least_change_taken_as_resolved": "57%"}, "Tauc gap": {"bar": "missed, with an error in a change of 23%, against a bar of 9% and 39% for predicting no change", "least_change_taken_as_resolved": "26%"}, "mean bond length": {"bar": "missed, with an error in a change of 2.7% among films, against a bar of 2% and 22% for predicting no change", "least_change_taken_as_resolved": "4%"}, "mean coordination number": {"bar": "missed, with an error in a change of 13% (15% among films), against a bar of 10% and 69% for predicting no change", "least_change_taken_as_resolved": "17%"}}}, "atoms_in_the_cell": {"Ba": 3, "Nb": 4, "O": 67, "Te": 27}, "density_g_per_cm3": 5.38, "youngs_modulus_gpa": 39.858, "mean_coordination": 4.559, "mean_bond_length_angstrom": 2.097, "formation_energy_ev_per_atom": -1.492, "static_dielectric_constant": 20.889, "refractive_index": 2.121, "tauc_gap_ev": 3.716, "bulk_modulus_gpa": 32.214, "shear_modulus_gpa": 15.404, "electronic_dielectric_constant": 4.252, "hse06_gap_between_levels_at_gamma_ev": 3.901, "failures": [], "structure_from_the_learned_potential": {"cubic_cell_side_angstrom": 11.658, "positions_angstrom": {"Ba": [[4.578, 8.843, 11.378], [5.308, 4.437, 0.432], [8.083, 2.195, 9.738]], "Nb": [[7.171, 9.974, 8.992], [11.195, 0.509, 8.451], [7.074, 3.275, 3.342], [2.468, 7.114, 7.139]], "O": [[2.318, 2.58, 6.055], [8.003, 9.908, 6.946], [7.3, 4.907, 4.798], [3.412, 4.958, 9.924], [10.574, 6.913, 8.579], [9.493, 0.916, 7.607], [11.12, 2.984, 5.168], [4.094, 7.069, 8.085], [0.861, 8.171, 3.913], [6.085, 2.556, 5.219], [8.975, 6.414, 1.023], [10.677, 9.565, 7.615], [2.234, 9.133, 7.362], [4.111, 11.496, 0.195], [10.992, 1.139, 1.014], [7.12, 0.163, 8.271], [1.534, 4.629, 4.399], [3.491, 2.31, 1.526], [2.36, 4.578, 1.885], [6.588, 6.951, 11.364], [6.381, 1.523, 2.763], [6.219, 6.888, 6.374], [7.169, 8.615, 1.912], [0.499, 4.757, 9.56], [10.459, 3.511, 2.252], [7.834, 5.303, 7.96], [9.743, 11.042, 5.21], [3.868, 6.54, 0.827], [5.837, 11.386, 5.792], [0.346, 0.123, 6.71], [3.695, 8.607, 2.66], [3.898, 10.531, 9.257], [11.394, 5.225, 0.449], [8.717, 8.867, 9.279], [1.631, 7.062, 8.941], [3.4, 7.483, 5.404], [0.642, 6.994, 6.346], [5.525, 7.085, 3.814], [2.114, 8.737, 11.013], [10.062, 0.147, 10.134], [8.363, 0.992, 0.53], [10.031, 3.977, 8.141], [5.993, 1.703, 0.022], [9.882, 8.902, 2.324], [6.792, 10.401, 10.74], [5.23, 4.613, 7.54], [10.01, 3.28, 10.974], [0.229, 10.498, 0.122], [8.752, 2.638, 4.082], [8.231, 11.136, 2.703], [9.771, 5.773, 5.965], [1.057, 2.25, 2.826], [5.984, 8.68, 8.605], [1.129, 10.983, 9.174], [10.081, 8.271, 5.223], [2.55, 5.225, 6.928], [7.535, 3.776, 1.727], [0.266, 2.017, 8.778], [3.137, 1.725, 10.453], [2.817, 10.046, 4.597], [1.349, 7.166, 1.449], [2.828, 11.571, 2.476], [11.002, 7.778, 11.519], [0.395, 11.119, 3.881], [4.681, 1.74, 7.43], [5.373, 4.401, 3.194], [5.312, 2.985, 9.628]], "Te": [[4.789, 1.26, 5.552], [5.46, 5.524, 4.901], [8.054, 7.904, 0.284], [4.84, 0.925, 10.251], [11.431, 10.253, 5.641], [8.738, 4.378, 6.552], [2.597, 3.224, 3.242], [3.947, 3.445, 8.327], [2.853, 6.509, 2.377], [0.45, 9.162, 10.42], [6.756, 0.328, 1.344], [1.713, 10.005, 3.002], [11.333, 6.927, 4.734], [8.07, 0.096, 6.464], [10.269, 5.242, 9.55], [9.418, 8.156, 7.538], [4.419, 8.774, 4.442], [10.021, 11.344, 0.338], [2.647, 10.86, 7.94], [1.879, 5.919, 10.418], [2.546, 0.85, 0.781], [11.375, 3.185, 0.577], [8.385, 9.356, 3.318], [1.083, 3.936, 6.161], [10.967, 6.778, 1.485], [10.579, 2.076, 3.622], [5.929, 6.446, 8.18]]}}, "structure_relaxed_by_dft": {"cubic_cell_side_angstrom": 11.783, "positions_angstrom": {"Ba": [[4.582, 8.93, 11.654], [5.236, 4.407, 0.445], [8.17, 2.168, 9.914]], "Nb": [[7.197, 10.053, 9.07], [11.308, 0.446, 8.656], [7.127, 3.321, 3.356], [2.499, 7.214, 7.196]], "O": [[2.38, 2.669, 6.111], [8.168, 10.035, 7.042], [7.333, 4.997, 4.778], [3.394, 4.962, 10.02], [10.704, 7.054, 8.692], [9.591, 0.9, 7.833], [11.242, 3.156, 5.117], [4.14, 7.117, 8.135], [0.876, 8.41, 4.028], [6.139, 2.581, 5.178], [9.063, 6.474, 0.896], [10.807, 9.749, 7.802], [2.284, 9.238, 7.488], [4.14, 11.622, 0.213], [11.086, 1.147, 0.999], [7.22, 0.118, 8.395], [1.638, 4.679, 4.394], [3.499, 2.296, 1.52], [2.497, 4.589, 1.907], [6.645, 7.091, 11.438], [6.521, 1.503, 2.777], [6.237, 6.941, 6.381], [7.253, 8.618, 1.894], [0.492, 4.848, 9.589], [10.56, 3.558, 2.2], [8.027, 5.543, 7.964], [9.917, 11.282, 5.402], [3.853, 6.589, 0.837], [5.938, 11.564, 5.847], [0.36, 0.197, 6.899], [3.691, 8.695, 2.702], [3.95, 10.557, 9.417], [11.504, 5.239, 0.387], [8.764, 8.968, 9.369], [1.684, 7.123, 9.021], [3.386, 7.624, 5.465], [0.664, 7.117, 6.402], [5.472, 7.115, 3.838], [2.116, 8.779, 11.199], [10.148, 11.783, 10.319], [8.425, 0.887, 0.532], [10.206, 4.127, 8.095], [6.053, 1.649, 0.034], [9.948, 8.889, 2.418], [6.773, 10.392, 10.818], [5.367, 4.659, 7.662], [10.046, 3.296, 11.112], [0.219, 10.555, 0.167], [8.855, 2.784, 4.059], [8.263, 11.134, 2.716], [9.89, 5.911, 5.9], [1.044, 2.332, 2.8], [6.08, 8.736, 8.494], [1.16, 11.035, 9.345], [10.259, 8.491, 5.349], [2.58, 5.32, 6.943], [7.51, 3.782, 1.703], [0.175, 1.953, 9.143], [3.209, 1.735, 10.599], [2.893, 10.179, 4.625], [1.297, 7.132, 1.572], [2.828, 11.705, 2.493], [11.145, 7.828, 11.686], [0.458, 11.279, 4.03], [4.847, 1.818, 7.454], [5.404, 4.444, 3.218], [5.386, 2.962, 9.738]], "Te": [[4.877, 1.277, 5.587], [5.493, 5.551, 4.918], [8.136, 7.986, 0.23], [4.881, 0.911, 10.41], [11.601, 10.481, 5.782], [8.865, 4.558, 6.575], [2.62, 3.212, 3.252], [4.109, 3.457, 8.383], [2.864, 6.519, 2.395], [0.461, 9.218, 10.608], [6.83, 0.295, 1.381], [1.715, 10.136, 3.097], [11.466, 7.149, 4.795], [8.249, 0.104, 6.618], [10.403, 5.352, 9.536], [9.559, 8.354, 7.645], [4.431, 8.845, 4.461], [10.161, 11.428, 0.401], [2.688, 10.932, 8.137], [1.89, 5.957, 10.474], [2.566, 0.829, 0.798], [11.447, 3.199, 0.517], [8.41, 9.352, 3.313], [1.176, 4.05, 6.167], [11.039, 6.742, 1.455], [10.672, 2.204, 3.631], [5.99, 6.601, 8.204]]}}, "run_times": ["melt and quench on the learned potential PET-MAD-S 1.6 (with VASP's single points, to correct its pressure), 6 runs (98 to 101 atoms): 6,973 to 12,409 s each on 4 vCPUs (AMD EPYC).", "r²SCAN+rVV10 relaxation in VASP, 6 runs (98 to 101 atoms): 706 to 3,034 s each on 16 vCPUs (AMD EPYC, Intel Xeon).", "r²SCAN response to a field in VASP, 4 runs (98 to 101 atoms): 1,636 to 2,931 s each on 16 vCPUs (AMD EPYC, Intel Xeon).", "r²SCAN+rVV10 force constants in VASP, 4 runs (98 to 101 atoms): 623 to 1,157 s each on 16 vCPUs (AMD EPYC, Intel Xeon).", "r²SCAN+rVV10 elastic constants in VASP, 6 runs (98 to 101 atoms): 1,103 to 2,515 s each on 16 vCPUs (AMD EPYC, Intel Xeon).", "HSE06 levels in VASP, 4 runs (98 to 101 atoms): 188 to 387 s each on 16 vCPUs (AMD EPYC, Intel Xeon).", "r²SCAN optical spectrum in VASP, 4 runs (98 to 101 atoms): 704 to 1,619 s each on 16 vCPUs (AMD EPYC)."]}